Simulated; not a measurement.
{"formula": "BaFe2O4", "space_group": "P6_322", "property": "band gap and magnetic moments under pressure", "method": {"name": "r²SCAN+U (U = 2.5 eV on Fe), from cells of slightly less and more volume with the shape and atoms relaxed, at 0 K", "program": "dft", "known_error": "In our tests of r²SCAN on nine mostly stiff crystals without moments, the gap's dE/d ln V was on average 1.0 eV from the measured one and its dE/dP 7 meV per GPa, though a soft crystal's error per GPa can be many times that, and those tests say nothing of a magnet's slopes."}, "notes": ["The remaining notes are on the crystal's structure and ground state.", "In our tests on oxides, the gap in r²SCAN with a U missed measured ones by 0.5 eV on average, and was about as often too wide as too narrow.", "r²SCAN+U can choose the wrong magnetic order, or give one to a crystal that really has none."], "caution": "Some of these results are doubtful; see the notes after them.", "structure": {"cell": {"a": 5.399, "c": 9.04}, "sites": [["Ba", "2b", 0, 0, 0.25], ["Fe", "4f", "1/3", "2/3", 0.0469], ["O", "2c", "1/3", "2/3", 0.25], ["O", "6g", 0.328, 0, 0]], "relaxed_in": "r²SCAN+U (U = 2.5 eV on Fe)", "starting_structure": "a calculated one from the Materials Project"}, "values": {"gap_slope_with_pressure_meV_per_GPa": 5.8, "gap_slope_with_log_volume_eV": -0.45, "least_direct_gap_slope_with_log_volume_eV": 0.03, "log_moment_slope_with_log_volume": 0.11, "hydrostatic_bulk_modulus_GPa": 76.6}, "ground_state": {"method": "r²SCAN+U", "program": "dft", "energy_above_hull_meV_per_atom": 31, "band_gap_eV": 3.61, "magnetic_order": "antiferromagnetic"}, "notes_on_the_results": {"notes": ["With 2% less and more volume (steps of 0.02 in ln V), and the shape and atoms relaxed, in the same magnetic order, the pressure changes by +1.60 and −1.47 GPa, which is a bulk modulus of 76.6 GPa. Each 1% of volume changes a by 0.34% and c by 0.32%.", "The r²SCAN+U gap changes by +8 meV when squeezed and by −10 meV when stretched, so dE/d ln V is −0.45 eV and dE/dP is 5.8 meV per GPa.", "The least direct gap changes by −2 meV when squeezed and by 0 meV when stretched, so its dE/d ln V is 0.03 eV and its dE/dP is −0.4 meV per GPa. The two sides differ, so that slope is rough.", "The integral of the spin density's size, which is 1.21 μB per atom, changes by −0.22% when squeezed and by +0.21% when stretched, so d ln m/d ln V is 0.11.", "A small strain leads to a lower energy, so the structure may be unstable, and these results are for it with its symmetry kept.", "A slope of under 1 eV in the volume is within the method's error, so even its sign is unsure.", "The remaining notes are on the crystal's structure and ground state.", "The crystal lies 31 meV per atom above another structure of this formula, one from the Materials Project in space group Cmc2_1."]}, "run_times": {"this_property": ["r²SCAN+U relaxation in a fixed cell, 5 runs (14 atoms, 196 k-points, spin-polarised): from 15 s (1 step) to 21 s (3 steps) on 16 vCPUs (AMD EPYC), summing to 93 s.", "r²SCAN+U single point with band energies, 3 runs (14 atoms, 196 k-points, spin-polarised): from 15 s to 20 s (both of those: bands at 33 k-points) on 16 vCPUs (AMD EPYC), summing to 52 s.", "Together these used 39 vCPU-minutes."]}}